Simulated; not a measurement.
{"formula": "HgZnF5", "space_group": "C2/c", "property": "optical response and colour of a metal", "method": {"name": "r²SCAN", "program": "dft", "known_error": "In our tests on 21 metals, its reflectance near 633 nm missed the measured one by 4 percentage points in the median, but by 19 to 28 in copper, TiN and AuAl₂, and in an earlier test by 38 in VN."}, "notes": ["The spectrum is that of independent particles, without local fields or spin–orbit coupling. The free electrons' damping isn't calculated, but taken as 0.1 eV. The transitions between bands are smeared by 0.1 eV, and their lifetimes, which would smooth peaks and dips, are left out.", "A reflectance is a flat surface's at normal incidence, and the colour is that of its mirror reflection in daylight. They and ε are means over polarisations. The film is free-standing and has that mean ε, and the sunlight is AM1.5G. The sphere is far smaller than the wavelength, and a value for a range is a mean over photon energy.", "The lowest plasmon is taken as the first energy at which ε₁ rises through zero with an ε₂ under 2, or under 5 if that zero is sharp. The strongest peak of energy loss can lie far higher."], "caution": "The crystal's structure or ground state is in some doubt; see the notes after the results.", "structure": {"cell": {"a": 8.839, "b": 6.485, "c": 7.648, "beta": 115.69}, "sites": [["Hg", "4e", 0, 0.4511, 0.25], ["Zn", "4a", 0, 0, 0], ["F", "4e", 0, 0.0857, 0.25], ["F", "8f", 0.0221, 0.296, 0.9686], ["F", "8f", 0.2424, 0.0409, 0.629]], "relaxed_in": "r²SCAN", "starting_structure": "a calculated one from the Alexandria database"}, "values": {"unscreened_plasma_energy_of_free_electrons_eV": 2.08, "least_unscreened_plasma_energy_over_polarisations_eV": 1.03, "polarisation_of_plasmon_and_onset": "in the direction in which the crystal conducts best", "lowest_plasmon_eV": 2.86, "interband_onset_eV": null, "width_of_clear_window_above_plasmon_eV": 2.64, "reflectance_percent": {"450 nm": 24, "550 nm": 27, "633 nm": 25, "650 nm": 25}, "permittivity_at_633_nm": {"ε1": 0.16, "ε2": 1.8}, "interband_ε2": {"0.5 eV": 9.8, "0.75 eV": 4.3, "1 eV": 2.7, "1.25 eV": 2.5, "1.5 eV": 2.1, "2 eV": 1.6, "3 eV": 0.57, "5 eV": 0.27}, "colour_CIELAB": {"L*": 59, "a*": -10, "b*": 6, "C*": 12}, "sunlight_absorbed_by_an_opaque_piece_percent": 69, "daylight_through_a_10_nm_film_percent": 85, "width_of_hyperbolic_range_eV": 0.9, "absorption_of_a_small_sphere_in_water_um2_per_um3": {"400 to 700 nm": 23, "700 to 1350 nm": 18}, "mean_interband_ε2_from_800_to_2500_nm": 3.6}, "ground_state": {"method": "r²SCAN", "program": "dft", "energy_above_hull_meV_per_atom": 37, "magnetic_order": "none"}, "notes_on_the_results": {"notes": ["The free electrons' plasma energy is 2.08 eV (3.2 perpendicular to the bc plane, 1.3 along c and 1.0 along b). The plasmon is given for light polarised in the direction in which the crystal conducts best. With the transitions between bands, the lowest plasmon lies at 2.86 eV, where that polarisation's ε₁ rises through zero and ε₂, with the free electrons' part, is 0.15.", "Up to 8 eV, the mean ε₂ of the transitions between bands has a local peak of 1.6 at 5.9 eV. For light polarised in the direction in which the crystal conducts best, the ε₂ of the transitions between bands is already over 1 at 0.3 eV, the lowest energy that is looked at, so no onset is given. But it falls under 1 higher up. Counting only energies below 5 eV, it stays there longest from 2.29 eV, and that stretch ends at 5.50 eV. It stays under 1 from the plasmon up to 5.50 eV, which is a clear window of 2.64 eV.", "At 633 nm, by axis, ε is −3.0 + 2.2i perpendicular to the bc plane, 1.7 + 1.7i along b and 1.8 + 1.4i along c. Depending on the polarisation, the reflectance runs from 7 to 59%, a contrast of 52 points.", "Between 0.5 and 5 eV, a small sphere of it in water absorbs with its most prominent peak at 2.24 eV, where its cross-section for each volume is 39 μm² per μm³ and ε is −2.3 + 1.4i for the polarisation that absorbs most. The sphere's plasmon needs ε₁ near −3.5 and a small ε₂.", "From 1.71 eV to 2.61 eV the crystal is hyperbolic: ε₁ is negative for one polarisation and positive for another, and in both larger in size than ε₂. The loss matters least at 2.26 eV, where ε is −2.2 + 1.3i perpendicular to the bc plane and 2.1 + 1.2i along c. Its lower end is set by the negative ε₁, and just beyond it ε is −3.6 + 3.7i perpendicular to the bc plane. Its upper end is set by the positive ε₁, and just beyond it ε is 1.7 + 1.7i along c.", "The remaining notes are on the crystal's structure and ground state.", "By the formula's charges, there are holes on its Hg or its anions, which r²SCAN may spread too far. So the real crystal may have moments or a gap, as most other salts with such holes do in our calculations."]}, "run_times": {"this_property": ["r²SCAN single point with independent-particle optics (14 atoms, 320 k-points, 130 bands, k·p interpolation between the k-points): 53 s on 16 vCPUs (Intel Xeon)."]}}